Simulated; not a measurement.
{"formula": "AgVO3", "space_group": "C2/m", "property": "band gap", "method": {"name": "HSE06, without phonons or spin–orbit coupling, but for the values that name the coupling", "program": "dft", "known_error": "In our tests on 25 oxides of early transition metals to which it gave 2 to 4 eV, HSE06 missed the measured gap, mostly an edge of absorption, by 0.4 eV on average, and was usually too wide."}, "notes": ["HSE06's band edges were sought on its k-mesh, at points where the ground state's bands lie at or near their edges, and where its own levels pointed to a narrower gap. So a place that symmetry doesn't fix is usually taken from those bands, and is only rough.", "Coordinates of k are in the reciprocal axes of the conventional cell."], "values": {"band_gap_eV": 3.32, "gap_type": "indirect", "valence_top_at": "near k = (1, 0.22, −0.5)", "conduction_bottom_at": "zone-boundary point k = (1, 0, 0)", "least_direct_gap_eV": 3.38, "least_direct_gap_at": "zone-boundary point k = (1, 0, −0.5)", "band_gap_with_spin_orbit_eV": 3.29}, "structure": {"cell": {"a": 12.654, "b": 6.539, "c": 6.305, "beta": 94.39}, "sites": [["Ag", "8j", 0.1044, 0.2495, 0.1179], ["V", "4i", 0.1194, 0, 0.5847], ["V", "4i", 0.3452, 0, 0.3496], ["O", "4i", 0.0073, 0, 0.7161], ["O", "4i", 0.2095, 0, 0.3023], ["O", "4i", 0.2159, 0, 0.7692], ["O", "4i", 0.4033, 0, 0.1176], ["O", "8j", 0.1167, 0.2829, 0.5087]], "relaxed_in": "r²SCAN", "starting_structure": "a calculated one from the Open Quantum Materials Database"}, "ground_state": {"method": "r²SCAN", "program": "dft", "energy_above_hull_meV_per_atom": 19, "band_gap_eV": 2.16, "magnetic_order": "none"}, "notes_on_the_results": {"notes": ["The gap with spin–orbit coupling is HSE06's, less the 0.03 eV that the coupling takes from the gap in r²SCAN on this structure.", "The remaining notes are on the crystal's structure and ground state.", "The crystal lies 19 meV per atom above another structure of this formula, one from the Materials Project in space group Cm."]}, "run_times": {"this_property": ["HSE06 single point with band energies (20 atoms, 48 k-points, bands at 6 k-points): 65 s on 16 vCPUs (Intel Xeon).", "r²SCAN+SOC single point with band energies (20 atoms, 48 k-points, with a search for the band edges over many further k-points): 34 s on 16 vCPUs (Intel Xeon).", "Together these used 26 vCPU-minutes.", "Of these, the runs added for a study of the band edges with spin–orbit coupling (methods run: r²SCAN+SOC) used 9.1 vCPU-minutes.", "A calculation may also rest on runs that weren't added for it."]}}